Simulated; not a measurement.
{"formula": "ScCo2Zn4", "space_group": "I4/mmm", "property": "electric field gradients and quadrupole couplings", "method": {"name": "r²SCAN", "program": "dft", "known_error": "In our tests on 74 crystals, none a known magnet or with a U, 83 quadrupole couplings lay typically 10% from the measured ones, but small ones can be far off, and in four salts with nearly degenerate d orbitals Fe's Mössbauer splittings were mostly 1.6 to 3 times too large."}, "notes": ["The gradients are for atoms at rest. Vzz is the tensor's principal value of largest size. A coupling is the size of eQVzz/h, for the isotope's tabulated quadrupole moment Q (Stone, IAEA, INDC(NDS)-0833, 2021).", "The remaining notes are on the crystal's structure and ground state.", "r²SCAN puts the magnetic metals Cr, Fe and Co too low in energy beside many of their compounds, so one that has been made can seem unstable, most of all where that element is among its competing phases.", "r²SCAN can give a metal moments that are too large, or that the real one lacks, and can choose the wrong order."], "caution": "Some of these results are doubtful; see the notes after them.", "structure": {"cell": {"a": 6.331, "c": 4.826}, "sites": [["Sc", "2a", 0, 0, 0], ["Co", "4d", 0, 0.5, 0.25], ["Zn", "8h", 0.3049, 0.3049, 0]], "relaxed_in": "r²SCAN", "starting_structure": "a calculated one from the Alexandria database"}, "values": {"sites": {"Sc": {"Vzz_1e21_V_per_m2": 1.18, "asymmetry": 0.06, "Vzz_axis": "along c", "isotope": "45Sc", "quadrupole_coupling_size_MHz": 6.3, "highest_NQR_line_MHz": 1.35}, "Co": {"Vzz_1e21_V_per_m2": null}, "Zn": {"Vzz_1e21_V_per_m2": -4.57, "asymmetry": 0.17, "isotope": "67Zn", "quadrupole_coupling_size_MHz": 13.5, "highest_NQR_line_MHz": 4.02}}}, "ground_state": {"method": "r²SCAN", "program": "dft", "energy_above_hull_meV_per_atom": 20, "magnetic_order": "antiferromagnetic"}, "notes_on_the_results": {"notes": ["In 10²¹ V/m², Vzz comes out as −0.45 (asymmetry 0.54) at Co. That isn't given as a value, since it changes much with the k-points.", "At Zn, a coarser mesh of k-points may change the gradient by up to a quarter, or by 0.04 × 10²¹ V/m² where it is small.", "The gradients are those of the magnetic state, whose order, uneven filling of the orbitals or slight distortion can give a site a gradient or an asymmetry that the structure's symmetry forbids. Where it makes a site's atoms differ, the largest is given. Vzz runs from +1.07 to +1.18 at Sc. An NQR line leaves out the hyperfine field of that order, which would split it."]}, "run_times": {"this_property": ["r²SCAN single point with electric field gradients, 2 runs (28 atoms, spin-polarised): 44 s (135 k-points) and 95 s (288 k-points) on 16 vCPUs (AMD EPYC)."]}}